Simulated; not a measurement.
{"material": "amorphous Ge₀.₇Al₀.₃O₁.₈₅ on 4H-SiC", "family": "amorphous insulators on GaN and silicon carbide", "design": {"channel": "4H-SiC", "host": "Ge", "guest": "Al", "share": 0.3, "nitrogen": 0}, "what": "one periodic stack of amorphous Ge₀.₇Al₀.₃O₁.₈₅ and 4H-SiC(0001), with two interfaces", "formula": "Al12C120Ge28H24O86Si120", "method": "Quenched from the melt with the learned potential PET-MAD, and partly relaxed in r²SCAN with the channel's inner planes held. The barriers use this stack's line-up, HSE06 edges for the channel, and dielectric-dependent PBE0 edges for the vibrating glass. The channel is two mirrored halves, whose backs are capped with hydrogen and face each other across a gap.", "check_against_measurements": {"summary": "Barriers for holes were compared with 18 photoemission values from three groups, mostly of simple oxides on GaN. A change of insulator within one group's values was 0.63 eV off, against 1.03 eV for predicting no change, but among the metal oxides alone it was hardly better than predicting no change. Barriers for electrons failed the same check (1.6 eV off, no better than no change), and oxynitrides, the interface's own dipole and the other properties are unchecked.", "properties": {"barrier for holes": {"bar": "missed, with an error in a change of 0.63 eV, where 0.5 was allowed and predicting no change gives 1.03", "least_change_taken_as_resolved": "0.65 eV"}}, "failed": {"barrier for electrons": "an error in a change of 1.63 eV, against a bar of 0.50 and 1.60 for predicting no change"}}, "known_limit": "Against 12 measured cases on GaN and SiC, ten of this method's conduction edges were within about 0.8 eV, as often high as low. MgO's was about 3 eV too low, and that of an oxide of Al and Ti 1.5 eV too high. So a change in the barrier for electrons between insulators was no better than predicting none.", "caveats": ["By our own rule, a cell is partly crystallised if its cations' strongest Bragg peak is over half a perfect crystal's. Glassy ones have 0.15 to 0.4 of it, and some lie between.", "The hybrid's gaps of these glasses can miss those of real films by about 2 eV either way. Silica's is 9.9 eV against a measured 8.9 (Afanas'ev and Stesmans, 2000), and MgO's barriers on GaN are 2.3 eV for holes and 0.1 for electrons, against a measured 1.2 and 2.8 (Supardan and colleagues, 2019)."], "quench_ps": 13.8, "partly_crystallised": false, "strongest_bragg_peak_of_the_cations": 0.216, "barriers_ev": {"electrons": 0.88, "holes": 2.742}, "r2scan_gap_at_one_k_point_ev": 0.007, "largest_force_left_ev_angstrom": 0.126, "structure_from_learned_potential": {"lattice_angstrom": [[9.228, 5.328, 0.0], [-9.228, 5.328, 0.0], [0.0, 0.0, 47.008]], "sites_fractional": [["Si", 0.0002, 0.5001, 0.5843], ["Si", 0.1652, 0.8403, 0.5846], ["Si", 0.0033, 0.0029, 0.5829], ["Si", 0.1678, 0.3364, 0.5814], ["Si", 0.3324, 0.6664, 0.5839], ["Si", 0.3403, 0.1758, 0.5833], ["Si", 0.5043, 0.5053, 0.5809], ["Si", 0.6682, 0.836, 0.5821], ["Si", 0.492, 0.9953, 0.5847], ["Si", 0.6686, 0.3361, 0.5828], ["Si", 0.8349, 0.6688, 0.5824], ["Si", 0.841, 0.1693, 0.5842], ["C", 0.1662, 0.6708, 0.5709], ["C", 0.3322, 0.0052, 0.5698], ["C", 0.1706, 0.1696, 0.5694], ["C", 0.3362, 0.5026, 0.569], ["C", 0.4989, 0.8333, 0.5698], ["C", 0.504, 0.3378, 0.5687], ["C", 0.6689, 0.6692, 0.568], ["C", 0.8364, 0.0022, 0.5693], ["C", 0.667, 0.1654, 0.5718], ["C", 0.8357, 0.5012, 0.5698], ["C", 0.0001, 0.8358, 0.5693], ["C", 0.0012, 0.337, 0.5686], ["Si", 0.1664, 0.6676, 0.5304], ["Si", 0.3328, 0.0008, 0.53], ["Si", 0.1673, 0.1667, 0.5295], ["Si", 0.3339, 0.5008, 0.5293], ["Si", 0.4993, 0.8333, 0.5299], ["Si", 0.5005, 0.3337, 0.5291], ["Si", 0.667, 0.6671, 0.5289], ["Si", 0.834, 0.0006, 0.5296], ["Si", 0.6667, 0.1659, 0.5306], ["Si", 0.8341, 0.5, 0.5297], ["Si", 0.0002, 0.8339, 0.5296], ["Si", 0.9998, 0.3341, 0.5294], ["C", 0.1667, 0.5, 0.5161], ["C", 0.3333, 0.8333, 0.5161], ["C", 0.1667, 1.0, 0.5161], ["C", 0.3333, 0.3333, 0.5161], ["C", 0.5, 0.6667, 0.5161], ["C", 0.5, 0.1667, 0.5161], ["C", 0.6667, 0.5, 0.5161], ["C", 0.8333, 0.8333, 0.5161], ["C", 0.6667, 1.0, 0.5161], ["C", 0.8333, 0.3333, 0.5161], ["C", 0.0, 0.6667, 0.5161], ["C", 0.0, 0.1667, 0.5161], ["Si", 0.1667, 0.5, 0.4758], ["Si", 0.3333, 0.8333, 0.4758], ["Si", 0.1667, 1.0, 0.4758], ["Si", 0.3333, 0.3333, 0.4758], ["Si", 0.5, 0.6667, 0.4758], ["Si", 0.5, 0.1667, 0.4758], ["Si", 0.6667, 0.5, 0.4758], ["Si", 0.8333, 0.8333, 0.4758], ["Si", 0.6667, 1.0, 0.4758], ["Si", 0.8333, 0.3333, 0.4758], ["Si", 0.0, 0.6667, 0.4758], ["Si", 0.0, 0.1667, 0.4758], ["C", 0.1667, 0.6667, 0.4624], ["C", 0.3333, 0.0, 0.4624], ["C", 0.1667, 0.1667, 0.4624], ["C", 0.3333, 0.5, 0.4624], ["C", 0.5, 0.8333, 0.4624], ["C", 0.5, 0.3333, 0.4624], ["C", 0.6667, 0.6667, 0.4624], ["C", 0.8333, 0.0, 0.4624], ["C", 0.6667, 0.1667, 0.4624], ["C", 0.8333, 0.5, 0.4624], ["C", 0.0, 0.8333, 0.4624], ["C", 0.0, 0.3333, 0.4624], ["Si", 0.1667, 0.6667, 0.4223], ["Si", 0.3333, 0.0, 0.4223], ["Si", 0.1667, 0.1667, 0.4223], ["Si", 0.3333, 0.5, 0.4223], ["Si", 0.5, 0.8333, 0.4223], ["Si", 0.5, 0.3333, 0.4223], ["Si", 0.6667, 0.6667, 0.4223], ["Si", 0.8333, 0.0, 0.4223], ["Si", 0.6667, 0.1667, 0.4223], ["Si", 0.8333, 0.5, 0.4223], ["Si", 0.0, 0.8333, 0.4223], ["Si", 0.0, 0.3333, 0.4223], ["C", 1.0, 0.5, 0.409], ["C", 0.1667, 0.8333, 0.409], ["C", 0.0, 0.0, 0.409], ["C", 0.1667, 0.3333, 0.409], ["C", 0.3333, 0.6667, 0.409], ["C", 0.3333, 0.1667, 0.409], ["C", 0.5, 0.5, 0.409], ["C", 0.6667, 0.8333, 0.409], ["C", 0.5, 1.0, 0.409], ["C", 0.6667, 0.3333, 0.409], ["C", 0.8333, 0.6667, 0.409], ["C", 0.8333, 0.1667, 0.409], ["Si", 1.0, 0.5, 0.3687], ["Si", 0.1667, 0.8333, 0.3687], ["Si", 0.0, 0.0, 0.3687], ["Si", 0.1667, 0.3333, 0.3687], ["Si", 0.3333, 0.6667, 0.3687], ["Si", 0.3333, 0.1667, 0.3687], ["Si", 0.5, 0.5, 0.3687], ["Si", 0.6667, 0.8333, 0.3687], ["Si", 0.5, 1.0, 0.3687], ["Si", 0.6667, 0.3333, 0.3687], ["Si", 0.8333, 0.6667, 0.3687], ["Si", 0.8333, 0.1667, 0.3687], ["C", 0.1667, 0.6667, 0.3553], ["C", 0.3333, 0.0, 0.3553], ["C", 0.1667, 0.1667, 0.3553], ["C", 0.3333, 0.5, 0.3553], ["C", 0.5, 0.8333, 0.3553], ["C", 0.5, 0.3333, 0.3553], ["C", 0.6667, 0.6667, 0.3553], ["C", 0.8333, 0.0, 0.3553], ["C", 0.6667, 0.1667, 0.3553], ["C", 0.8333, 0.5, 0.3553], ["C", 0.0, 0.8333, 0.3553], ["C", 0.0, 0.3333, 0.3553], ["H", 0.1667, 0.6667, 0.3325], ["H", 0.3333, 0.0, 0.3325], ["H", 0.1667, 0.1667, 0.3325], ["H", 0.3333, 0.5, 0.3325], ["H", 0.5, 0.8333, 0.3325], ["H", 0.5, 0.3333, 0.3325], ["H", 0.6667, 0.6667, 0.3325], ["H", 0.8333, 0.0, 0.3325], ["H", 0.6667, 0.1667, 0.3325], ["H", 0.8333, 0.5, 0.3325], ["H", 0.0, 0.8333, 0.3325], ["H", 0.0, 0.3333, 0.3325], ["Si", 0.997, 0.5, 0.0006], ["Si", 0.1666, 0.8411, 0.9995], ["Si", 0.9972, 0.9978, 0.9997], ["Si", 0.1605, 0.3354, 0.9992], ["Si", 0.333, 0.67, 0.9992], ["Si", 0.3314, 0.1737, 0.0012], ["Si", 0.5009, 0.5047, 0.999], ["Si", 0.668, 0.839, 0.0001], ["Si", 0.4914, 0.0071, 0.9971], ["Si", 0.6723, 0.34, 0.999], ["Si", 0.8391, 0.6692, 0.9998], ["Si", 0.8313, 0.1675, 0.0008], ["C", 0.1667, 0.6705, 0.0121], ["C", 0.3311, 0.0052, 0.0139], ["C", 0.1629, 0.1701, 0.0133], ["C", 0.3318, 0.5017, 0.0126], ["C", 0.4984, 0.8397, 0.0122], ["C", 0.5029, 0.3395, 0.0128], ["C", 0.6689, 0.6701, 0.0127], ["C", 0.8324, 0.0017, 0.0139], ["C", 0.6626, 0.1676, 0.0123], ["C", 0.8341, 0.503, 0.0145], ["C", 0.0002, 0.8344, 0.0145], ["C", 0.9975, 0.3349, 0.0144], ["Si", 0.1668, 0.6675, 0.0529], ["Si", 0.3331, 0.0006, 0.0535], ["Si", 0.1657, 0.1672, 0.0532], ["Si", 0.333, 0.5001, 0.053], ["Si", 0.4997, 0.8352, 0.0527], ["Si", 0.501, 0.3349, 0.0531], ["Si", 0.6673, 0.6671, 0.053], ["Si", 0.8331, 0.9999, 0.0535], ["Si", 0.6652, 0.1663, 0.0528], ["Si", 0.8333, 0.5004, 0.0537], ["Si", 0.0001, 0.8333, 0.0537], ["Si", 0.9997, 0.3335, 0.0538], ["C", 0.1667, 0.5, 0.0668], ["C", 0.3333, 0.8333, 0.0668], ["C", 0.1667, 1.0, 0.0668], ["C", 0.3333, 0.3333, 0.0668], ["C", 0.5, 0.6667, 0.0668], ["C", 0.5, 0.1667, 0.0668], ["C", 0.6667, 0.5, 0.0668], ["C", 0.8333, 0.8333, 0.0668], ["C", 0.6667, 1.0, 0.0668], ["C", 0.8333, 0.3333, 0.0668], ["C", 0.0, 0.6667, 0.0668], ["C", 0.0, 0.1667, 0.0668], ["Si", 0.1667, 0.5, 0.1071], ["Si", 0.3333, 0.8333, 0.1071], ["Si", 0.1667, 1.0, 0.1071], ["Si", 0.3333, 0.3333, 0.1071], ["Si", 0.5, 0.6667, 0.1071], ["Si", 0.5, 0.1667, 0.1071], ["Si", 0.6667, 0.5, 0.1071], ["Si", 0.8333, 0.8333, 0.1071], ["Si", 0.6667, 1.0, 0.1071], ["Si", 0.8333, 0.3333, 0.1071], ["Si", 0.0, 0.6667, 0.1071], ["Si", 0.0, 0.1667, 0.1071], ["C", 0.1667, 0.6667, 0.1205], ["C", 0.3333, 0.0, 0.1205], ["C", 0.1667, 0.1667, 0.1205], ["C", 0.3333, 0.5, 0.1205], ["C", 0.5, 0.8333, 0.1205], ["C", 0.5, 0.3333, 0.1205], ["C", 0.6667, 0.6667, 0.1205], ["C", 0.8333, 0.0, 0.1205], ["C", 0.6667, 0.1667, 0.1205], ["C", 0.8333, 0.5, 0.1205], ["C", 0.0, 0.8333, 0.1205], ["C", 0.0, 0.3333, 0.1205], ["Si", 0.1667, 0.6667, 0.1607], ["Si", 0.3333, 0.0, 0.1607], ["Si", 0.1667, 0.1667, 0.1607], ["Si", 0.3333, 0.5, 0.1607], ["Si", 0.5, 0.8333, 0.1607], ["Si", 0.5, 0.3333, 0.1607], ["Si", 0.6667, 0.6667, 0.1607], ["Si", 0.8333, 0.0, 0.1607], ["Si", 0.6667, 0.1667, 0.1607], ["Si", 0.8333, 0.5, 0.1607], ["Si", 0.0, 0.8333, 0.1607], ["Si", 0.0, 0.3333, 0.1607], ["C", 1.0, 0.5, 0.174], ["C", 0.1667, 0.8333, 0.174], ["C", 0.0, 0.0, 0.174], ["C", 0.1667, 0.3333, 0.174], ["C", 0.3333, 0.6667, 0.174], ["C", 0.3333, 0.1667, 0.174], ["C", 0.5, 0.5, 0.174], ["C", 0.6667, 0.8333, 0.174], ["C", 0.5, 1.0, 0.174], ["C", 0.6667, 0.3333, 0.174], ["C", 0.8333, 0.6667, 0.174], ["C", 0.8333, 0.1667, 0.174], ["Si", 1.0, 0.5, 0.2142], ["Si", 0.1667, 0.8333, 0.2142], ["Si", 0.0, 0.0, 0.2142], ["Si", 0.1667, 0.3333, 0.2142], ["Si", 0.3333, 0.6667, 0.2142], ["Si", 0.3333, 0.1667, 0.2142], ["Si", 0.5, 0.5, 0.2142], ["Si", 0.6667, 0.8333, 0.2142], ["Si", 0.5, 1.0, 0.2142], ["Si", 0.6667, 0.3333, 0.2142], ["Si", 0.8333, 0.6667, 0.2142], ["Si", 0.8333, 0.1667, 0.2142], ["C", 0.1667, 0.6667, 0.2277], ["C", 0.3333, 0.0, 0.2277], ["C", 0.1667, 0.1667, 0.2277], ["C", 0.3333, 0.5, 0.2277], ["C", 0.5, 0.8333, 0.2277], ["C", 0.5, 0.3333, 0.2277], ["C", 0.6667, 0.6667, 0.2277], ["C", 0.8333, 0.0, 0.2277], ["C", 0.6667, 0.1667, 0.2277], ["C", 0.8333, 0.5, 0.2277], ["C", 0.0, 0.8333, 0.2277], ["C", 0.0, 0.3333, 0.2277], ["H", 0.1667, 0.6667, 0.2504], ["H", 0.3333, 0.0, 0.2504], ["H", 0.1667, 0.1667, 0.2504], ["H", 0.3333, 0.5, 0.2504], ["H", 0.5, 0.8333, 0.2504], ["H", 0.5, 0.3333, 0.2504], ["H", 0.6667, 0.6667, 0.2504], ["H", 0.8333, 0.0, 0.2504], ["H", 0.6667, 0.1667, 0.2504], ["H", 0.8333, 0.5, 0.2504], ["H", 0.0, 0.8333, 0.2504], ["H", 0.0, 0.3333, 0.2504], ["O", 0.9947, 0.5204, 0.8664], ["Ge", 0.6714, 0.0708, 0.6733], ["O", 0.3565, 0.8035, 0.715], ["O", 0.9849, 0.6928, 0.8169], ["O", 0.5197, 0.7037, 0.9142], ["Ge", 0.8495, 0.4934, 0.9432], ["O", 0.3734, 0.3032, 0.8299], ["Ge", 0.9793, 0.2748, 0.9442], ["O", 0.8126, 0.959, 0.8228], ["O", 0.9972, 0.1742, 0.9173], ["Ge", 0.3531, 0.6446, 0.7226], ["O", 0.8893, 0.1977, 0.8617], ["O", 0.986, 0.4831, 0.9662], ["O", 0.672, 0.7132, 0.6679], ["Al", 0.4703, 0.9743, 0.7281], ["Al", 0.575, 0.5431, 0.689], ["Ge", 0.6699, 0.5403, 0.8478], ["O", 0.9866, 0.973, 0.9664], ["O", 0.9713, 0.4181, 0.8133], ["Ge", 0.9437, 0.3858, 0.7773], ["O", 0.0163, 0.0195, 0.8712], ["O", 0.2731, 0.9849, 0.6636], ["O", 0.7848, 0.2301, 0.7689], ["Ge", 0.919, 0.5215, 0.8334], ["O", 0.1946, 0.8064, 0.7754], ["O", 0.1629, 0.3401, 0.6154], ["Al", 0.0096, 0.8466, 0.9445], ["Ge", 0.1694, 0.8169, 0.8126], ["Ge", 0.3403, 0.0649, 0.9438], ["O", 0.8262, 0.6504, 0.8664], ["Ge", 0.5053, 0.3569, 0.638], ["O", 0.1424, 0.3385, 0.9645], ["O", 0.6595, 0.463, 0.6614], ["O", 0.1575, 0.5236, 0.7151], ["Al", 0.7984, 0.4149, 0.6511], ["O", 0.313, 0.6426, 0.6177], ["O", 0.1548, 0.8534, 0.619], ["O", 0.6634, 0.3521, 0.6175], ["O", 0.413, 0.3833, 0.6682], ["O", 0.8243, 0.6669, 0.6166], ["O", 0.3196, 0.5204, 0.8531], ["O", 0.5245, 0.5144, 0.6169], ["O", 0.6717, 0.7373, 0.7686], ["O", 0.0879, 0.1824, 0.8212], ["O", 0.1152, 0.3717, 0.663], ["O", 0.5349, 0.43, 0.8742], ["Ge", 0.0437, 0.7137, 0.7529], ["Ge", 0.3488, 0.3767, 0.8614], ["Al", 0.1136, 0.1175, 0.9044], ["O", 0.0949, 0.3724, 0.7656], ["O", 0.0017, 0.6529, 0.924], ["O", 0.6404, 0.0939, 0.7104], ["Ge", 0.5958, 0.3257, 0.9009], ["O", 0.3636, 0.2079, 0.6183], ["Al", 0.1607, 0.5209, 0.6389], ["O", 0.4649, 0.0184, 0.9625], ["O", 0.6693, 0.8212, 0.616], ["O", 0.8719, 0.1729, 0.6175], ["O", 0.9599, 0.8553, 0.6666], ["O", 0.9175, 0.1977, 0.7205], ["O", 0.6959, 0.3588, 0.9651], ["O", 0.2537, 0.6974, 0.8914], ["Ge", 0.1213, 0.9746, 0.6475], ["Ge", 0.2316, 0.1549, 0.8115], ["O", 0.1726, 0.008, 0.9239], ["O", 0.0202, 0.0194, 0.6177], ["Ge", 0.6464, 0.8159, 0.835], ["O", 0.8348, 0.1632, 0.9666], ["O", 0.7295, 0.4436, 0.8277], ["O", 0.3815, 0.6489, 0.7594], ["O", 0.9953, 0.4894, 0.6195], ["Al", 0.8023, 0.2107, 0.8921], ["O", 0.4497, 0.1738, 0.915], ["Ge", 0.5056, 0.6796, 0.9508], ["O", 0.7971, 0.8808, 0.7172], ["Ge", 0.6272, 0.864, 0.8956], ["O", 0.3332, 0.1887, 0.967], ["O", 0.4412, 0.5824, 0.7021], ["O", 0.931, 0.5085, 0.6764], ["Ge", 0.5441, 0.7902, 0.7731], ["O", 0.5945, 0.9494, 0.7527], ["O", 0.0857, 0.8237, 0.8759], ["Al", 0.7568, 0.1196, 0.74], ["O", 0.7259, 0.2341, 0.6585], ["O", 0.7167, 0.4842, 0.9182], ["O", 0.658, 0.8312, 0.9652], ["O", 0.2613, 0.1692, 0.7755], ["O", 0.3472, 0.6721, 0.9642], ["O", 0.1708, 0.8645, 0.965], ["Ge", 0.3231, 0.6839, 0.8587], ["O", 0.8671, 0.6672, 0.9651], ["Ge", 0.7685, 0.7314, 0.7393], ["Ge", 0.0879, 0.3302, 0.7298], ["O", 0.5025, 0.5231, 0.9639], ["O", 0.6032, 0.6344, 0.8291], ["O", 0.5304, 0.8228, 0.8084], ["O", 0.4002, 0.075, 0.741], ["O", 0.6927, 0.5797, 0.718], ["O", 0.2169, 0.299, 0.7155], ["O", 0.9441, 0.5264, 0.7577], ["O", 0.5075, 0.9191, 0.6675], ["Ge", 0.0749, 0.6681, 0.8903], ["O", 0.1285, 0.1429, 0.6607], ["O", 0.4551, 0.9692, 0.6175], ["O", 0.6861, 0.2703, 0.8788], ["O", 0.2529, 0.2716, 0.8888], ["O", 0.0789, 0.7415, 0.716], ["O", 0.7406, 0.8357, 0.8718], ["Ge", 0.9455, 0.0936, 0.845], ["O", 0.6836, 0.0337, 0.9065], ["O", 0.2203, 0.9919, 0.8236], ["O", 0.8915, 0.8416, 0.9169], ["O", 0.2116, 0.6837, 0.6624], ["O", 0.8209, 0.0351, 0.6674], ["O", 0.9313, 0.7862, 0.7569], ["Al", 0.0215, 0.1968, 0.6385], ["Ge", 0.9178, 0.826, 0.8816], ["Ge", 0.8231, 0.8811, 0.6807], ["O", 0.2566, 0.7356, 0.8301], ["Al", 0.2299, 0.3101, 0.6787], ["O", 0.8898, 0.3442, 0.9213], ["Ge", 0.091, 0.6247, 0.6922], ["Al", 0.6839, 0.6827, 0.6317], ["O", 0.5137, 0.8206, 0.8622], ["Ge", 0.4306, 0.2405, 0.7552], ["Al", 0.3486, 0.8828, 0.6488]]}, "structure_after_r2scan": {"lattice_angstrom": [[9.228, 5.328, 0.0], [-9.228, 5.328, 0.0], [0.0, 0.0, 47.008]], "sites_fractional": [["Si", 0.9993, 0.4975, 0.5847], ["Si", 0.1645, 0.8383, 0.5845], ["Si", 0.0024, 0.0009, 0.5832], ["Si", 0.1679, 0.3345, 0.5815], ["Si", 0.3319, 0.6641, 0.5839], ["Si", 0.3409, 0.1733, 0.5834], ["Si", 0.5041, 0.5023, 0.5811], ["Si", 0.6675, 0.8342, 0.5823], ["Si", 0.4924, 0.9919, 0.5851], ["Si", 0.6694, 0.3333, 0.5825], ["Si", 0.8351, 0.6675, 0.5825], ["Si", 0.8415, 0.1667, 0.5847], ["C", 0.165, 0.6684, 0.5711], ["C", 0.3316, 0.0023, 0.57], ["C", 0.1701, 0.1673, 0.5697], ["C", 0.3358, 0.5, 0.5692], ["C", 0.498, 0.8304, 0.5698], ["C", 0.5041, 0.3355, 0.5688], ["C", 0.6678, 0.667, 0.5683], ["C", 0.8348, 0.9994, 0.5694], ["C", 0.6664, 0.1621, 0.5721], ["C", 0.8354, 0.4993, 0.5699], ["C", 0.9992, 0.8339, 0.5692], ["C", 0.0006, 0.3343, 0.5689], ["Si", 0.1663, 0.6673, 0.5304], ["Si", 0.3333, 0.0006, 0.53], ["Si", 0.1677, 0.1667, 0.5296], ["Si", 0.3342, 0.5006, 0.5293], ["Si", 0.4996, 0.833, 0.5299], ["Si", 0.5007, 0.3337, 0.5291], ["Si", 0.6671, 0.6671, 0.529], ["Si", 0.834, 0.0004, 0.5297], ["Si", 0.667, 0.1654, 0.5306], ["Si", 0.8345, 0.5002, 0.5297], ["Si", 0.0003, 0.8339, 0.5295], ["Si", 0.9999, 0.3339, 0.5295], ["C", 0.1667, 0.5, 0.5161], ["C", 0.3333, 0.8333, 0.5161], ["C", 0.1667, 1.0, 0.5161], ["C", 0.3333, 0.3333, 0.5161], ["C", 0.5, 0.6667, 0.5161], ["C", 0.5, 0.1667, 0.5161], ["C", 0.6667, 0.5, 0.5161], ["C", 0.8333, 0.8333, 0.5161], ["C", 0.6667, 1.0, 0.5161], ["C", 0.8333, 0.3333, 0.5161], ["C", 0.0, 0.6667, 0.5161], ["C", 0.0, 0.1667, 0.5161], ["Si", 0.1667, 0.5, 0.4758], ["Si", 0.3333, 0.8333, 0.4758], ["Si", 0.1667, 1.0, 0.4758], ["Si", 0.3333, 0.3333, 0.4758], ["Si", 0.5, 0.6667, 0.4758], ["Si", 0.5, 0.1667, 0.4758], ["Si", 0.6667, 0.5, 0.4758], ["Si", 0.8333, 0.8333, 0.4758], ["Si", 0.6667, 1.0, 0.4758], ["Si", 0.8333, 0.3333, 0.4758], ["Si", 0.0, 0.6667, 0.4758], ["Si", 0.0, 0.1667, 0.4758], ["C", 0.1667, 0.6667, 0.4624], ["C", 0.3333, 0.0, 0.4624], ["C", 0.1667, 0.1667, 0.4624], ["C", 0.3333, 0.5, 0.4624], ["C", 0.5, 0.8333, 0.4624], ["C", 0.5, 0.3333, 0.4624], ["C", 0.6667, 0.6667, 0.4624], ["C", 0.8333, 0.0, 0.4624], ["C", 0.6667, 0.1667, 0.4624], ["C", 0.8333, 0.5, 0.4624], ["C", 0.0, 0.8333, 0.4624], ["C", 0.0, 0.3333, 0.4624], ["Si", 0.1667, 0.6667, 0.4223], ["Si", 0.3333, 0.0, 0.4223], ["Si", 0.1667, 0.1667, 0.4223], ["Si", 0.3333, 0.5, 0.4223], ["Si", 0.5, 0.8333, 0.4223], ["Si", 0.5, 0.3333, 0.4223], ["Si", 0.6667, 0.6667, 0.4223], ["Si", 0.8333, 0.0, 0.4223], ["Si", 0.6667, 0.1667, 0.4223], ["Si", 0.8333, 0.5, 0.4223], ["Si", 0.0, 0.8333, 0.4223], ["Si", 0.0, 0.3333, 0.4223], ["C", 1.0, 0.5, 0.409], ["C", 0.1667, 0.8333, 0.409], ["C", 0.0, 0.0, 0.409], ["C", 0.1667, 0.3333, 0.409], ["C", 0.3333, 0.6667, 0.409], ["C", 0.3333, 0.1667, 0.409], ["C", 0.5, 0.5, 0.409], ["C", 0.6667, 0.8333, 0.409], ["C", 0.5, 1.0, 0.409], ["C", 0.6667, 0.3333, 0.409], ["C", 0.8333, 0.6667, 0.409], ["C", 0.8333, 0.1667, 0.409], ["Si", 1.0, 0.5, 0.3687], ["Si", 0.1667, 0.8333, 0.3687], ["Si", 0.0, 0.0, 0.3687], ["Si", 0.1667, 0.3333, 0.3687], ["Si", 0.3333, 0.6667, 0.3687], ["Si", 0.3333, 0.1667, 0.3687], ["Si", 0.5, 0.5, 0.3687], ["Si", 0.6667, 0.8333, 0.3687], ["Si", 0.5, 1.0, 0.3687], ["Si", 0.6667, 0.3333, 0.3687], ["Si", 0.8333, 0.6667, 0.3687], ["Si", 0.8333, 0.1667, 0.3687], ["C", 0.1667, 0.6667, 0.3553], ["C", 0.3333, 0.0, 0.3553], ["C", 0.1667, 0.1667, 0.3553], ["C", 0.3333, 0.5, 0.3553], ["C", 0.5, 0.8333, 0.3553], ["C", 0.5, 0.3333, 0.3553], ["C", 0.6667, 0.6667, 0.3553], ["C", 0.8333, 0.0, 0.3553], ["C", 0.6667, 0.1667, 0.3553], ["C", 0.8333, 0.5, 0.3553], ["C", 0.0, 0.8333, 0.3553], ["C", 0.0, 0.3333, 0.3553], ["H", 0.1667, 0.6667, 0.3325], ["H", 0.3333, 0.0, 0.3325], ["H", 0.1667, 0.1667, 0.3325], ["H", 0.3333, 0.5, 0.3325], ["H", 0.5, 0.8333, 0.3325], ["H", 0.5, 0.3333, 0.3325], ["H", 0.6667, 0.6667, 0.3325], ["H", 0.8333, 0.0, 0.3325], ["H", 0.6667, 0.1667, 0.3325], ["H", 0.8333, 0.5, 0.3325], ["H", 0.0, 0.8333, 0.3325], ["H", 0.0, 0.3333, 0.3325], ["Si", 0.9972, 0.4971, 0.0005], ["Si", 0.1671, 0.8376, 0.9997], ["Si", 0.9975, 0.9949, 0.9996], ["Si", 0.1609, 0.3324, 0.999], ["Si", 0.3335, 0.6671, 0.9991], ["Si", 0.3318, 0.1699, 0.0007], ["Si", 0.5007, 0.501, 0.9993], ["Si", 0.6676, 0.8352, 1.0], ["Si", 0.492, 0.0025, 0.9974], ["Si", 0.6723, 0.3364, 0.9992], ["Si", 0.8387, 0.6654, 0.9995], ["Si", 0.8322, 0.1646, 0.0007], ["C", 0.1663, 0.6668, 0.0121], ["C", 0.3307, 0.0017, 0.014], ["C", 0.1626, 0.1664, 0.013], ["C", 0.3308, 0.498, 0.0127], ["C", 0.4981, 0.836, 0.0124], ["C", 0.5018, 0.3352, 0.0127], ["C", 0.6686, 0.6665, 0.0127], ["C", 0.8319, 0.9977, 0.0139], ["C", 0.6626, 0.1638, 0.0124], ["C", 0.8334, 0.4995, 0.0145], ["C", 0.9995, 0.8304, 0.0144], ["C", 0.9974, 0.3317, 0.0144], ["Si", 0.1671, 0.6672, 0.0529], ["Si", 0.3334, 0.0004, 0.0535], ["Si", 0.1659, 0.1669, 0.0531], ["Si", 0.333, 0.4996, 0.053], ["Si", 0.5, 0.8349, 0.0528], ["Si", 0.5011, 0.3345, 0.053], ["Si", 0.6679, 0.6669, 0.053], ["Si", 0.8334, 0.9996, 0.0535], ["Si", 0.6656, 0.166, 0.0528], ["Si", 0.8336, 0.5004, 0.0537], ["Si", 0.0002, 0.8332, 0.0537], ["Si", 0.0, 0.3334, 0.0537], ["C", 0.1667, 0.5, 0.0668], ["C", 0.3333, 0.8333, 0.0668], ["C", 0.1667, 1.0, 0.0668], ["C", 0.3333, 0.3333, 0.0668], ["C", 0.5, 0.6667, 0.0668], ["C", 0.5, 0.1667, 0.0668], ["C", 0.6667, 0.5, 0.0668], ["C", 0.8333, 0.8333, 0.0668], ["C", 0.6667, 1.0, 0.0668], ["C", 0.8333, 0.3333, 0.0668], ["C", 0.0, 0.6667, 0.0668], ["C", 0.0, 0.1667, 0.0668], ["Si", 0.1667, 0.5, 0.1071], ["Si", 0.3333, 0.8333, 0.1071], ["Si", 0.1667, 1.0, 0.1071], ["Si", 0.3333, 0.3333, 0.1071], ["Si", 0.5, 0.6667, 0.1071], ["Si", 0.5, 0.1667, 0.1071], ["Si", 0.6667, 0.5, 0.1071], ["Si", 0.8333, 0.8333, 0.1071], ["Si", 0.6667, 1.0, 0.1071], ["Si", 0.8333, 0.3333, 0.1071], ["Si", 0.0, 0.6667, 0.1071], ["Si", 0.0, 0.1667, 0.1071], ["C", 0.1667, 0.6667, 0.1205], ["C", 0.3333, 0.0, 0.1205], ["C", 0.1667, 0.1667, 0.1205], ["C", 0.3333, 0.5, 0.1205], ["C", 0.5, 0.8333, 0.1205], ["C", 0.5, 0.3333, 0.1205], ["C", 0.6667, 0.6667, 0.1205], ["C", 0.8333, 0.0, 0.1205], ["C", 0.6667, 0.1667, 0.1205], ["C", 0.8333, 0.5, 0.1205], ["C", 0.0, 0.8333, 0.1205], ["C", 0.0, 0.3333, 0.1205], ["Si", 0.1667, 0.6667, 0.1607], ["Si", 0.3333, 0.0, 0.1607], ["Si", 0.1667, 0.1667, 0.1607], ["Si", 0.3333, 0.5, 0.1607], ["Si", 0.5, 0.8333, 0.1607], ["Si", 0.5, 0.3333, 0.1607], ["Si", 0.6667, 0.6667, 0.1607], ["Si", 0.8333, 0.0, 0.1607], ["Si", 0.6667, 0.1667, 0.1607], ["Si", 0.8333, 0.5, 0.1607], ["Si", 0.0, 0.8333, 0.1607], ["Si", 0.0, 0.3333, 0.1607], ["C", 1.0, 0.5, 0.174], ["C", 0.1667, 0.8333, 0.174], ["C", 0.0, 0.0, 0.174], ["C", 0.1667, 0.3333, 0.174], ["C", 0.3333, 0.6667, 0.174], ["C", 0.3333, 0.1667, 0.174], ["C", 0.5, 0.5, 0.174], ["C", 0.6667, 0.8333, 0.174], ["C", 0.5, 1.0, 0.174], ["C", 0.6667, 0.3333, 0.174], ["C", 0.8333, 0.6667, 0.174], ["C", 0.8333, 0.1667, 0.174], ["Si", 1.0, 0.5, 0.2142], ["Si", 0.1667, 0.8333, 0.2142], ["Si", 0.0, 0.0, 0.2142], ["Si", 0.1667, 0.3333, 0.2142], ["Si", 0.3333, 0.6667, 0.2142], ["Si", 0.3333, 0.1667, 0.2142], ["Si", 0.5, 0.5, 0.2142], ["Si", 0.6667, 0.8333, 0.2142], ["Si", 0.5, 1.0, 0.2142], ["Si", 0.6667, 0.3333, 0.2142], ["Si", 0.8333, 0.6667, 0.2142], ["Si", 0.8333, 0.1667, 0.2142], ["C", 0.1667, 0.6667, 0.2277], ["C", 0.3333, 0.0, 0.2277], ["C", 0.1667, 0.1667, 0.2277], ["C", 0.3333, 0.5, 0.2277], ["C", 0.5, 0.8333, 0.2277], ["C", 0.5, 0.3333, 0.2277], ["C", 0.6667, 0.6667, 0.2277], ["C", 0.8333, 0.0, 0.2277], ["C", 0.6667, 0.1667, 0.2277], ["C", 0.8333, 0.5, 0.2277], ["C", 0.0, 0.8333, 0.2277], ["C", 0.0, 0.3333, 0.2277], ["H", 0.1667, 0.6667, 0.2504], ["H", 0.3333, 0.0, 0.2504], ["H", 0.1667, 0.1667, 0.2504], ["H", 0.3333, 0.5, 0.2504], ["H", 0.5, 0.8333, 0.2504], ["H", 0.5, 0.3333, 0.2504], ["H", 0.6667, 0.6667, 0.2504], ["H", 0.8333, 0.0, 0.2504], ["H", 0.6667, 0.1667, 0.2504], ["H", 0.8333, 0.5, 0.2504], ["H", 0.0, 0.8333, 0.2504], ["H", 0.0, 0.3333, 0.2504], ["O", 0.993, 0.4933, 0.8665], ["Ge", 0.6758, 0.0525, 0.672], ["O", 0.3608, 0.783, 0.7142], ["O", 0.9859, 0.6669, 0.8176], ["O", 0.5204, 0.6875, 0.9142], ["Ge", 0.8492, 0.4816, 0.9429], ["O", 0.3708, 0.2731, 0.8295], ["Ge", 0.9807, 0.2577, 0.9434], ["O", 0.8107, 0.9308, 0.8223], ["O", 0.9966, 0.1538, 0.9172], ["Ge", 0.3572, 0.624, 0.7215], ["O", 0.8898, 0.1737, 0.861], ["O", 0.9847, 0.4776, 0.9664], ["O", 0.6796, 0.7027, 0.6679], ["Al", 0.4744, 0.9535, 0.7269], ["Al", 0.5827, 0.5278, 0.6882], ["Ge", 0.6723, 0.5141, 0.8477], ["O", 0.9854, 0.9659, 0.9663], ["O", 0.9766, 0.3923, 0.8133], ["Ge", 0.9482, 0.3573, 0.7772], ["O", 0.0147, 0.9961, 0.8704], ["O", 0.2789, 0.961, 0.6647], ["O", 0.7895, 0.2006, 0.7693], ["Ge", 0.9214, 0.4937, 0.833], ["O", 0.1954, 0.7739, 0.7754], ["O", 0.1625, 0.3377, 0.6159], ["Al", 0.0071, 0.8373, 0.9447], ["Ge", 0.1697, 0.7891, 0.8122], ["Ge", 0.3364, 0.0491, 0.9439], ["O", 0.824, 0.6233, 0.8674], ["Ge", 0.5125, 0.3492, 0.6375], ["O", 0.1421, 0.3316, 0.9643], ["O", 0.666, 0.4505, 0.6618], ["O", 0.1608, 0.5005, 0.7153], ["Al", 0.8, 0.3971, 0.6507], ["O", 0.3117, 0.6386, 0.6179], ["O", 0.1501, 0.8491, 0.6188], ["O", 0.6658, 0.3443, 0.6174], ["O", 0.4187, 0.3675, 0.668], ["O", 0.8238, 0.6663, 0.6166], ["O", 0.3226, 0.497, 0.8531], ["O", 0.5256, 0.5078, 0.6174], ["O", 0.682, 0.7249, 0.7682], ["O", 0.0859, 0.1539, 0.8199], ["O", 0.1173, 0.3535, 0.6638], ["O", 0.5338, 0.4027, 0.8736], ["Ge", 0.0443, 0.683, 0.7527], ["Ge", 0.3486, 0.3508, 0.8605], ["Al", 0.1104, 0.0966, 0.9032], ["O", 0.1011, 0.3466, 0.7657], ["O", 0.9996, 0.6345, 0.9234], ["O", 0.6449, 0.0715, 0.7095], ["Ge", 0.5957, 0.3029, 0.9007], ["O", 0.3666, 0.2008, 0.6184], ["Al", 0.1608, 0.4988, 0.6378], ["O", 0.4622, 0.0065, 0.963], ["O", 0.6655, 0.818, 0.6163], ["O", 0.8738, 0.1675, 0.6181], ["O", 0.9715, 0.8437, 0.6673], ["O", 0.9226, 0.1769, 0.7204], ["O", 0.6966, 0.3511, 0.9654], ["O", 0.251, 0.6708, 0.8914], ["Ge", 0.1325, 0.9616, 0.6479], ["Ge", 0.2303, 0.1278, 0.8104], ["O", 0.17, 0.9919, 0.9236], ["O", 0.0163, 0.0145, 0.6179], ["Ge", 0.6443, 0.7866, 0.8341], ["O", 0.8372, 0.1549, 0.9667], ["O", 0.7322, 0.417, 0.8279], ["O", 0.3871, 0.6244, 0.7581], ["O", 0.9925, 0.4802, 0.62], ["Al", 0.8062, 0.1909, 0.8916], ["O", 0.448, 0.1538, 0.9151], ["Ge", 0.5049, 0.672, 0.9507], ["O", 0.8102, 0.8662, 0.7173], ["Ge", 0.6302, 0.8435, 0.8945], ["O", 0.3322, 0.1771, 0.9665], ["O", 0.4433, 0.5619, 0.7006], ["O", 0.9276, 0.478, 0.6775], ["Ge", 0.547, 0.768, 0.772], ["O", 0.5949, 0.9287, 0.7523], ["O", 0.0851, 0.8012, 0.8758], ["Al", 0.7607, 0.0965, 0.7394], ["O", 0.7151, 0.2134, 0.658], ["O", 0.713, 0.4632, 0.9179], ["O", 0.656, 0.8244, 0.9652], ["O", 0.2575, 0.1462, 0.7742], ["O", 0.3482, 0.6674, 0.9642], ["O", 0.1696, 0.8573, 0.9651], ["Ge", 0.3228, 0.6586, 0.8589], ["O", 0.8679, 0.6613, 0.965], ["Ge", 0.7767, 0.7139, 0.7391], ["Ge", 0.0932, 0.3083, 0.7296], ["O", 0.5016, 0.5164, 0.9643], ["O", 0.6042, 0.6057, 0.8286], ["O", 0.528, 0.7919, 0.8076], ["O", 0.3975, 0.0499, 0.7394], ["O", 0.6945, 0.5613, 0.7182], ["O", 0.2228, 0.2759, 0.7154], ["O", 0.9434, 0.4964, 0.758], ["O", 0.5164, 0.8947, 0.6663], ["Ge", 0.0726, 0.6441, 0.8897], ["O", 0.1392, 0.1292, 0.6603], ["O", 0.4503, 0.9572, 0.6177], ["O", 0.6867, 0.2472, 0.8791], ["O", 0.2513, 0.2516, 0.8884], ["O", 0.0803, 0.7138, 0.7162], ["O", 0.7398, 0.8087, 0.8711], ["Ge", 0.9429, 0.0681, 0.8438], ["O", 0.6872, 0.0127, 0.9058], ["O", 0.2211, 0.9658, 0.822], ["O", 0.8911, 0.826, 0.9164], ["O", 0.2115, 0.6607, 0.6627], ["O", 0.8308, 0.0232, 0.6672], ["O", 0.9348, 0.7586, 0.7576], ["Al", 0.0215, 0.1765, 0.6382], ["Ge", 0.9163, 0.8019, 0.8812], ["Ge", 0.8336, 0.8684, 0.6805], ["O", 0.2576, 0.7114, 0.8305], ["Al", 0.2366, 0.296, 0.6783], ["O", 0.8925, 0.3272, 0.921], ["Ge", 0.0899, 0.5973, 0.6918], ["Al", 0.6816, 0.6795, 0.6311], ["O", 0.5139, 0.7951, 0.8617], ["Ge", 0.4035, 0.2116, 0.7486], ["Al", 0.3539, 0.8596, 0.6492]]}, "definitions": "The barrier for holes is the channel's valence edge less the insulator's, and that for electrons is the insulator's conduction edge less the channel's. By our own rule, the glass's valence edge passes over one filled level for every 20 anions, which in oxides usually puts it 0.2 to 0.7 eV under the highest, and with nitrogen can put it further. Its conduction edge passes over up to as many empty levels that are spread over fewer than ten atoms.", "run_times": ["r²SCAN and HSE06 on the channel's crystal (8 atoms): 8 s on 16 vCPUs (Intel Xeon).", "melt, quench and vibrations of the glass with PET-MAD, 6 runs (114 atoms): 1,152 to 2,386 s each on 4 vCPUs (AMD EPYC, Intel Xeon).", "r²SCAN relaxation of the glass in the DFT code, 6 runs (114 atoms): 178 to 1,010 s each on 16 vCPUs (Intel Xeon).", "levels of the glass in the DFT code, once with HSE06 and twice with dielectric-dependent PBE0, 6 runs (114 atoms): 486 to 1,150 s each on 16 vCPUs (AMD EPYC, Intel Xeon).", "melt and quench of the insulator on the channel with PET-MAD, 10 runs (294 atoms): 722 to 1,691 s each on 16 vCPUs (AMD EPYC, Intel Xeon).", "r²SCAN relaxation of the stack in the DFT code, 10 runs (390 atoms): 276 to 544 s each on 16 vCPUs (Intel Xeon)."]}